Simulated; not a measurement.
{"material": "amorphous SiO₂/largely crystalline HfO₂ with an oxide layer of 75% B and 25% P", "family": "dipole layers between amorphous silica and largely crystalline hafnia", "design": {"dopant": "P", "codopant": "B", "share": 75}, "added_cations_1e14_per_cm2": {"B": 5.44, "P": 1.81}, "method": "Learned potentials made this structure. NEP89 quenched the two films, and PET-MAD relaxed them, and then, with every mass set to 25 u, melted the middle of the stack at 5000 K, held it at 3200 K for 4.5 ps, cooled it to 1400 K in 9 ps and then to 100 K, and relaxed it. r²SCAN at 500 eV (PAW, Γ point, dipole correction) then relaxed it for up to 12 steps, towards 0.12 eV/Å. Atoms tagged 0 stayed where the potentials put them, and those tagged 2 moved as one body. The undoped stacks' and crystalline oxides' values were calculated beforehand in the DFT code, with the same PAW files. A threshold shift is the vacuum step of a blank, which is the same stack with a layer of HfO₂, less this stack's. In trials with P alone, no chain of bonds joined the silica to the hafnia in 3 of 16 cells. The shift of such a cell is that of two separate faces with the oxide between them, and not of a bonded gate stack.", "check_against_measurements": "This method missed its check: for six elements, differences between mean shifts were 0.32 V off, where 0.25 was allowed and predicting no change gives 0.44. That supports a large change's direction, and not its size. The other quantities are unchecked. No measured shift was compared for B. No measured shift was compared for P.", "limits": "There is no silicon channel, gate metal or fixed charge, and the layer was put at the interface by hand. The potentials have no explicit long-range electrostatics. PET-MAD's energies favour large dipoles more than r²SCAN's do, so it probably exaggerates differences between layers. The slab's free faces can set its gap. The melt's height is fixed by an assumed volume for each oxide, which the added thickness mostly repeats.", "note": "This is one small glass. Its step scatters from glass to glass by 0.6 to 1.2 V, depending on the layer, so only the mean of many is a prediction. A state's shares are as the DFT code divides it among the atoms, and another division would give other shares.", "zero_of_the_shifts": "The blank only adds HfO₂ to HfO₂, which should shift nothing, yet its vacuum step lies 0.26 ± 0.05 V from that of the stack with no layer, for an unknown cause. So the zero of these shifts is unsure by about that much, and those from the blank were mostly more negative than the measured ones.", "threshold_shift_of_all_cells_V": {"mean": -0.31, "standard_error": 0.099, "cells": 124, "mean_from_the_stack_with_no_layer": -0.061}, "r2SCAN": {"vacuum_step_hafnia_less_silica_eV": -1.169, "slab_gap_eV": 4.003, "highest_filled_state_shares": {"Si": 0.01, "O": 0.94, "Hf": 0.01, "P": 0.04, "B": 0.0}, "lowest_empty_state_shares": {"Si": 0.01, "O": 0.39, "Hf": 0.59, "P": 0.0, "B": 0.01}, "threshold_shift_V": -0.853, "largest_force_left_eV_per_angstrom": 0.112, "dopants": {"B": {"effective_coordination_number": 2.97, "oxygen_bond_angstrom": 1.367, "share_of_its_oxygens_on_Si": 0.25, "share_of_its_oxygens_on_Hf": 0.56}, "P": {"effective_coordination_number": 3.87, "oxygen_bond_angstrom": 1.539, "share_of_its_oxygens_on_Si": 0.38, "share_of_its_oxygens_on_Hf": 0.38}}, "Si_O_Si_bridges": 40, "oxygens_on_one_Si": 16, "O_O_bonds": 0}, "structure_from_the_learned_potentials": {"cell_angstrom": [10.5, 10.5, 29.0], "elements": "Si O Si O Si O Si Si O O O Si O Si O O O Si O O O O Si O Si O O O O Si O O O O O O Si Si Si Si Si O O O O O Si O O O O O O O O O Si O O O Si Si O O O Si O Si O O Si Si O O Hf Hf O O Hf O Hf O O O O Hf Hf O Hf O Hf O O Hf O O O O O Hf O Hf O O O O Hf O O O O Hf O O Hf O O Hf Hf O O Hf O Hf Hf O Hf O O O Hf O O O Hf O O O O O O Hf Hf O P B O B B B O O O O O O O O P O O O O O B B", "tags": "0101000011111101111111011001100100101110100001111000001000010100110100101212211221211221122211122111212111112212111122111222121212212212221212221111111111111111111111", "positions_angstrom": [[3.743, 9.258, 7.287], [5.066, 4.132, 10.703], [0.996, 9.025, 6.445], [3.745, 1.785, 10.913], [5.669, 6.847, 7.453], [3.729, 0.395, 7.5], [1.188, 6.043, 6.126], [9.689, 3.949, 5.895], [9.211, 10.191, 10.191], [2.466, 6.848, 16.249], [9.455, 3.323, 12.902], [8.752, 1.027, 9.366], [2.646, 9.046, 14.746], [1.403, 3.926, 10.868], [6.398, 7.084, 8.878], [7.589, 6.847, 16.135], [6.963, 3.248, 12.133], [9.311, 4.692, 13.806], [0.196, 4.565, 9.98], [8.257, 7.927, 10.436], [3.476, 6.368, 12.272], [10.205, 5.008, 15.105], [3.985, 4.706, 6.247], [1.208, 2.334, 11.232], [5.693, 1.252, 18.841], [5.349, 4.508, 5.322], [6.988, 3.467, 7.155], [8.762, 2.118, 10.583], [2.308, 0.37, 12.697], [10.188, 5.199, 8.56], [9.614, 4.097, 7.522], [0.799, 0.484, 14.891], [8.946, 6.193, 8.845], [3.477, 3.138, 6.486], [1.502, 6.784, 13.816], [4.702, 2.614, 8.568], [6.305, 4.609, 11.577], [9.599, 8.739, 10.849], [4.078, 3.098, 9.993], [4.295, 1.884, 7.183], [8.333, 2.429, 12.102], [2.595, 9.152, 6.138], [4.532, 5.652, 7.498], [8.241, 4.316, 5.189], [0.747, 9.041, 8.056], [2.689, 3.943, 9.869], [1.674, 7.737, 15.168], [0.643, 8.341, 10.403], [9.219, 6.01, 12.873], [8.18, 1.117, 6.151], [0.695, 7.567, 5.779], [9.844, 1.242, 8.16], [0.072, 10.287, 5.957], [0.232, 5.026, 5.308], [1.98, 0.008, 10.095], [2.716, 5.594, 5.722], [6.854, 4.629, 6.004], [5.634, 1.477, 6.371], [7.288, 1.22, 8.562], [7.354, 5.39, 10.65], [9.772, 1.103, 6.509], [2.298, 1.106, 11.254], [5.046, 8.304, 6.95], [3.22, 8.6, 8.68], [9.506, 8.379, 12.455], [7.693, 6.634, 9.703], [6.85, 6.189, 6.514], [1.714, 9.082, 9.359], [0.929, 5.877, 7.737], [10.278, 2.436, 5.711], [2.242, 0.115, 14.3], [7.044, 1.832, 7.066], [5.974, 5.558, 12.826], [3.062, 3.074, 21.798], [4.697, 10.248, 16.066], [1.814, 6.566, 23.384], [5.917, 4.821, 23.808], [0.26, 1.565, 17.375], [2.988, 6.521, 19.722], [0.667, 4.817, 23.811], [1.814, 3.068, 23.384], [4.382, 1.593, 19.806], [8.312, 3.068, 21.799], [7.616, 8.34, 18.613], [8.594, 3.143, 16.468], [9.726, 8.316, 22.28], [7.064, 3.069, 23.385], [8.025, 4.641, 18.377], [10.173, 10.204, 16.299], [0.67, 8.317, 23.805], [4.476, 8.32, 22.28], [5.591, 10.07, 21.995], [8.683, 0.346, 17.801], [8.891, 5.423, 16.614], [0.287, 8.382, 15.711], [0.669, 1.319, 23.807], [8.311, 6.572, 21.798], [5.789, 8.406, 16.493], [1.668, 4.917, 19.864], [3.653, 5.237, 16.345], [3.11, 4.822, 23.756], [8.562, 6.679, 19.495], [0.34, 6.565, 21.995], [3.961, 9.511, 17.921], [0.193, 3.511, 18.774], [4.237, 6.505, 18.133], [8.367, 9.977, 19.621], [6.476, 6.366, 19.395], [0.342, 3.069, 21.994], [3.06, 10.068, 21.797], [9.357, 1.268, 20.087], [9.727, 4.817, 22.281], [4.329, 4.596, 20.064], [6.74, 2.52, 18.925], [2.843, 3.153, 19.514], [3.428, 0.878, 15.098], [8.361, 1.322, 23.756], [1.813, 10.067, 23.382], [5.619, 8.131, 18.569], [7.093, 2.117, 14.937], [4.291, 8.275, 20.161], [9.727, 1.319, 22.281], [5.918, 1.319, 23.81], [7.062, 6.57, 23.383], [2.714, 9.708, 19.472], [3.111, 8.319, 23.755], [5.992, 4.571, 18.622], [3.11, 1.321, 23.75], [5.353, 1.135, 17.253], [8.358, 4.82, 23.753], [4.476, 4.82, 22.281], [9.796, 5.125, 20.226], [8.362, 8.319, 23.756], [8.31, 10.07, 21.799], [8.999, 2.374, 18.417], [5.59, 3.069, 21.996], [3.061, 6.569, 21.798], [5.919, 8.322, 23.807], [3.112, 3.848, 17.701], [0.338, 10.068, 21.995], [1.559, 4.723, 12.32], [4.478, 1.319, 22.279], [7.064, 10.069, 23.386], [5.59, 6.571, 21.993], [2.508, 5.732, 13.164], [7.841, 3.189, 15.361], [3.075, 4.917, 14.393], [1.077, 0.881, 18.196], [0.338, 4.563, 19.578], [8.72, 7.3, 12.844], [5.558, 4.693, 16.74], [7.946, 1.005, 12.908], [7.412, 7.484, 13.212], [9.783, 6.5, 17.925], [1.148, 10.028, 17.974], [9.502, 8.382, 20.204], [7.854, 4.368, 14.628], [6.134, 10.432, 14.491], [7.431, 0.702, 14.363], [5.687, 6.935, 14.69], [1.893, 1.287, 19.245], [6.313, 10.336, 19.368], [1.782, 8.023, 19.581], [8.549, 0.006, 15.095], [6.37, 6.626, 13.532], [6.422, 7.4, 15.761]]}, "structure_after_r2SCAN": {"cell_angstrom": [10.5, 10.5, 29.0], "elements": "Si O Si O Si O Si Si O O O Si O Si O O O Si O O O O Si O Si O O O O Si O O O O O O Si Si Si Si Si O O O O O Si O O O O O O O O O Si O O O Si Si O O O Si O Si O O Si Si O O Hf Hf O O Hf O Hf O O O O Hf Hf O Hf O Hf O O Hf O O O O O Hf O Hf O O O O Hf O O O O Hf O O Hf O O Hf Hf O O Hf O Hf Hf O Hf O O O Hf O O O Hf O O O O O O Hf Hf O P B O B B B O O O O O O O O P O O O O O B B", "tags": "0101000011111101111111011001100100101110100001111000001000010100110100101212211221211221122211122111212111112212111122111222121212212212221212221111111111111111111111", "positions_angstrom": [[3.743, 9.258, 7.287], [5.149, 4.216, 10.608], [0.996, 9.025, 6.445], [3.806, 1.893, 10.888], [5.669, 6.847, 7.453], [3.729, 0.395, 7.5], [1.188, 6.043, 6.126], [9.689, 3.949, 5.895], [9.211, 10.389, 10.273], [2.66, 7.024, 16.067], [9.61, 3.585, 12.645], [8.752, 1.134, 9.346], [2.857, 9.23, 14.596], [1.469, 4.015, 10.826], [6.398, 7.084, 8.878], [7.799, 7.108, 15.852], [7.05, 3.366, 12.066], [9.479, 4.928, 13.57], [0.226, 4.613, 9.974], [8.329, 8.084, 10.271], [3.532, 6.568, 11.958], [10.419, 5.245, 14.825], [3.985, 4.706, 6.247], [1.278, 2.423, 11.189], [6.005, 1.571, 18.505], [5.349, 4.508, 5.322], [6.988, 3.467, 7.155], [8.818, 2.373, 10.393], [2.415, 0.346, 12.488], [10.188, 5.199, 8.56], [9.614, 4.097, 7.522], [0.996, 0.702, 14.654], [8.946, 6.193, 8.845], [3.477, 3.138, 6.486], [1.683, 7.017, 13.624], [4.702, 2.614, 8.568], [6.326, 4.706, 11.548], [9.597, 8.916, 10.832], [4.122, 3.188, 9.956], [4.295, 1.884, 7.183], [8.472, 2.654, 11.927], [2.595, 9.152, 6.138], [4.532, 5.652, 7.498], [8.241, 4.316, 5.189], [0.747, 9.041, 8.056], [2.743, 4.035, 9.816], [1.871, 7.932, 15.001], [0.659, 8.527, 10.455], [9.279, 6.26, 12.692], [8.18, 1.117, 6.151], [0.695, 7.567, 5.779], [9.844, 1.242, 8.16], [0.072, 10.287, 5.957], [0.232, 5.026, 5.308], [2.023, 0.15, 9.922], [2.716, 5.594, 5.722], [6.854, 4.629, 6.004], [5.634, 1.477, 6.371], [7.288, 1.22, 8.562], [7.381, 5.595, 10.748], [9.772, 1.103, 6.509], [2.359, 1.19, 11.125], [5.046, 8.304, 6.95], [3.22, 8.6, 8.68], [9.349, 8.623, 12.425], [7.728, 6.734, 9.687], [6.85, 6.189, 6.514], [1.731, 9.157, 9.343], [0.929, 5.877, 7.737], [10.278, 2.436, 5.711], [2.427, 0.262, 14.097], [7.044, 1.832, 7.066], [5.89, 5.558, 12.839], [3.415, 3.451, 21.446], [4.952, 10.572, 15.773], [2.166, 6.943, 23.032], [6.269, 5.198, 23.456], [0.574, 1.89, 17.06], [3.396, 6.886, 19.347], [1.02, 5.194, 23.458], [2.167, 3.445, 23.032], [4.717, 1.952, 19.472], [8.664, 3.445, 21.446], [7.987, 8.699, 18.265], [8.913, 3.385, 16.193], [10.078, 8.693, 21.928], [7.416, 3.446, 23.033], [8.438, 4.85, 18.125], [10.407, 10.44, 16.072], [1.022, 8.694, 23.452], [4.829, 8.697, 21.928], [5.944, 10.447, 21.642], [8.994, 0.706, 17.521], [9.121, 5.684, 16.326], [0.487, 8.604, 15.505], [1.022, 1.696, 23.455], [8.663, 6.948, 21.446], [6.108, 8.773, 16.149], [2.052, 5.346, 19.542], [4.075, 5.585, 16.032], [3.463, 5.199, 23.404], [8.933, 7.051, 19.168], [0.692, 6.942, 21.642], [4.274, 9.838, 17.597], [0.7, 3.782, 18.59], [4.637, 6.9, 17.733], [8.674, 10.336, 19.309], [6.879, 6.69, 19.021], [0.694, 3.446, 21.642], [3.413, 10.445, 21.444], [9.744, 1.593, 19.773], [10.079, 5.194, 21.929], [4.675, 4.978, 19.72], [7.107, 2.774, 18.644], [3.104, 3.511, 19.154], [3.617, 1.1, 14.798], [8.714, 1.699, 23.404], [2.165, 10.444, 23.029], [5.992, 8.482, 18.233], [7.369, 2.322, 14.732], [4.664, 8.624, 19.812], [10.079, 1.696, 21.928], [6.271, 1.696, 23.458], [7.415, 6.946, 23.031], [3.046, 10.053, 19.148], [3.464, 8.696, 23.403], [6.39, 4.821, 18.403], [3.463, 1.697, 23.397], [5.642, 1.476, 16.921], [8.71, 5.197, 23.401], [4.829, 5.197, 21.929], [10.182, 5.491, 19.87], [8.714, 8.696, 23.404], [8.663, 10.447, 21.447], [9.402, 2.73, 18.15], [5.943, 3.446, 21.644], [3.414, 6.946, 21.446], [6.272, 8.698, 23.455], [3.457, 4.212, 17.378], [0.69, 10.445, 21.642], [1.665, 4.878, 12.233], [4.831, 1.696, 21.926], [7.417, 10.446, 23.033], [5.942, 6.948, 21.641], [2.65, 5.951, 12.95], [8.091, 3.41, 15.143], [3.323, 5.197, 14.147], [1.41, 1.199, 17.851], [0.751, 4.924, 19.289], [8.647, 7.476, 12.745], [5.964, 4.89, 16.55], [8.246, 1.208, 12.717], [7.318, 7.527, 13.092], [10.066, 6.8, 17.554], [1.456, 10.337, 17.655], [9.854, 8.76, 19.851], [8.044, 4.594, 14.412], [6.343, 10.7, 14.166], [7.675, 0.909, 14.143], [5.71, 6.975, 14.691], [2.263, 1.604, 18.87], [6.61, 10.639, 19.011], [2.15, 8.357, 19.245], [8.734, 0.154, 14.894], [6.323, 6.648, 13.476], [6.614, 7.641, 15.546]]}, "run_times": ["melt and quench of 2 cells with the learned potential PET-MAD, 64 runs (166 atoms): 1,981 to 5,864 s each on 4 vCPUs (AMD EPYC, Intel Xeon).", "r²SCAN relaxation, 127 runs (166 atoms): 99 to 917 s each on 16 vCPUs (AMD EPYC, Intel Xeon).", "HSE06 single point, 4 runs (166 atoms): 399 to 1,049 s each on 16 vCPUs (AMD EPYC, Intel Xeon)."]}